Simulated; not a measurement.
{"formula": "Mn3Fe", "space_group": "Immm", "property": "Bader charges", "method": {"name": "r²SCAN, with Bader's analysis of the density", "program": "our DFT code", "known_error": "In our tests on over 100 crystals, our DFT code's and VASP's mean charges of an element differed by 0.01 e in the median, and by about 0.3 e at most, in perchlorates, where our DFT code's match a calculation with all the electrons."}, "notes": ["Sites are numbered by element in the order of the structure's list, and are given only where an element's atoms differ by 0.05 e or more.", "A Bader charge is not an oxidation state: in a salt it's usually smaller, and in an alloy it also counts how the atoms share the space.", "Our own script averages the atoms' charges, and gives any maximum of the density on a bond between two like atoms of a non-metal or metalloid to those atoms.", "Electrons between the atoms, as in an electride, count as an atom's unless the density has a maximum there.", "The remaining notes are on the crystal's structure and ground state.", "r²SCAN puts the magnetic metals Cr, Fe and Co too low in energy beside many of their compounds, so one that has been made can seem unstable, most of all where that element is among its competing phases.", "A non-collinear magnetic order, of which none was calculated, may be lower.", "r²SCAN can give a metal moments that are too large, or that the real one lacks, and can choose the wrong order.", "r²SCAN's large moments on Mn made several metals' volumes over 5% too large in our tests."], "structure": {"cell": {"a": 3.236, "b": 3.94, "c": 7.896}, "sites": [["Mn", "2a", 0, 0, 0], ["Mn", "4j", 0.5, 0, 0.2517], ["Fe", "2c", 0.5, 0.5, 0]], "relaxed_in": "r²SCAN", "starting_structure": "a calculated one from the Alexandria database"}, "values": {"mean_charges_e": {"Mn": 0.13, "Fe": -0.39}, "charges_of_unlike_sites_e": {"Mn1": 0.16, "Mn2": 0.11}, "mean_basin_volumes_Å3": {"Mn": 12.4, "Fe": 13.3}}, "ground_state": {"method": "r²SCAN", "program": "our DFT code", "energy_above_hull_meV_per_atom": 47, "magnetic_order": "antiferromagnetic"}, "notes_on_the_results": {"notes": ["The remaining notes are on the crystal's structure and ground state.", "The crystal's relaxation began in space group I4/mmm with 4 atoms in the primitive cell, and didn't keep that symmetry."]}, "run_times": {"this_property": ["Our DFT code, r²SCAN single point with Bader charges (8 atoms, 1,944 k-points, spin-polarised): 47 s on 16 vCPUs (AMD EPYC)."]}}